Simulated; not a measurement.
{"material": "amorphous SiO₂/largely crystalline HfO₂ with an oxide layer of 75% V and 25% Nb", "family": "dipole layers between amorphous silica and largely crystalline hafnia", "design": {"dopant": "V", "codopant": "Nb", "share": 25}, "added_cations_1e14_per_cm2": {"Nb": 1.81, "V": 5.44}, "method": "Learned potentials made this structure. NEP89 quenched the two films, and PET-MAD relaxed them, and then, with every mass set to 25 u, melted the middle of the stack at 5000 K, held it at 3200 K for 4.5 ps, cooled it to 1400 K in 9 ps and then to 100 K, and relaxed it. r²SCAN at 500 eV (PAW, Γ point, dipole correction) then relaxed it for up to 12 steps, towards 0.12 eV/Å. Atoms tagged 0 stayed where the potentials put them, and those tagged 2 moved as one body. The undoped stacks' and crystalline oxides' values were calculated beforehand in the DFT code, with the same PAW files. A threshold shift is the vacuum step of a blank, which is the same stack with a layer of HfO₂, less this stack's.", "check_against_measurements": "This method missed its check: for six elements, differences between mean shifts were 0.32 V off, where 0.25 was allowed and predicting no change gives 0.44. That supports a large change's direction, and not its size. The other quantities are unchecked. No measured shift was compared for Nb. No measured shift was compared for V.", "limits": "There is no silicon channel, gate metal or fixed charge, and the layer was put at the interface by hand. The potentials have no explicit long-range electrostatics. PET-MAD's energies favour large dipoles more than r²SCAN's do, so it probably exaggerates differences between layers. The slab's free faces can set its gap. The melt's height is fixed by an assumed volume for each oxide, which the added thickness mostly repeats.", "note": "This is one small glass. Its step scatters from glass to glass by 0.6 to 1.2 V, depending on the layer, so only the mean of many is a prediction. A state's shares are as the DFT code divides it among the atoms, and another division would give other shares.", "zero_of_the_shifts": "The blank only adds HfO₂ to HfO₂, which should shift nothing, yet its vacuum step lies 0.26 ± 0.05 V from that of the stack with no layer, for an unknown cause. So the zero of these shifts is unsure by about that much, and those from the blank were mostly more negative than the measured ones.", "threshold_shift_of_all_cells_V": {"mean": -0.271, "standard_error": 0.072, "cells": 125, "mean_from_the_stack_with_no_layer": -0.012}, "r2SCAN": {"vacuum_step_hafnia_less_silica_eV": -1.4, "slab_gap_eV": 2.004, "highest_filled_state_shares": {"Si": 0.0, "O": 0.93, "Hf": 0.05, "V": 0.02, "Nb": 0.0}, "lowest_empty_state_shares": {"Si": 0.0, "O": 0.21, "Hf": 0.03, "V": 0.76, "Nb": 0.0}, "threshold_shift_V": 0.152, "largest_force_left_eV_per_angstrom": 0.088, "dopants": {"Nb": {"effective_coordination_number": 4.95, "oxygen_bond_angstrom": 1.937, "share_of_its_oxygens_on_Si": 0.09, "share_of_its_oxygens_on_Hf": 0.91}, "V": {"effective_coordination_number": 3.99, "oxygen_bond_angstrom": 1.732, "share_of_its_oxygens_on_Si": 0.12, "share_of_its_oxygens_on_Hf": 0.62}}, "Si_O_Si_bridges": 46, "oxygens_on_one_Si": 4, "O_O_bonds": 0}, "structure_from_the_learned_potentials": {"cell_angstrom": [10.5, 10.5, 30.0], "elements": "Si O O O O O O Si O Si O O Si O Si Si O O O O O O O Si O Si Si Si O Si O O Si O Si O O O Si Si O O O O O O Si Si O O O O O O Si Si O O O O O Si Si O O O O Si O Si O Si Hf O O Hf O O Hf Hf Hf O O Hf O O Hf O O O O O O Hf Hf O O Hf O O O O O O O O Hf O O Hf O O Hf Hf O O Hf O O O O O O Hf O Hf O O O Hf O O O Hf Hf Hf Hf O O O O O Hf Hf O O V O O V V O O O O O Nb O O O Nb O O O O V V O O V O O", "tags": "1110101010101110100110010101011000111110100101100001110011010011010000012111122211122211212122121112111211122212212212112221211112122121212122221111111111111111111111111111", "positions_angstrom": [[7.23, 4.168, 12.028], [2.452, 10.342, 11.335], [6.86, 5.662, 16.663], [4.388, 4.452, 6.132], [2.468, 7.62, 11.582], [7.135, 4.186, 6.065], [2.389, 2.535, 11.772], [8.097, 5.47, 6.441], [6.856, 2.621, 12.243], [2.338, 1.19, 5.877], [6.37, 1.568, 9.822], [5.652, 2.505, 7.51], [5.587, 7.379, 9.707], [7.036, 6.659, 9.84], [9.948, 5.198, 12.368], [0.326, 8.301, 8.502], [8.117, 8.275, 11.864], [5.387, 7.601, 8.11], [7.51, 8.94, 7.043], [7.159, 0.136, 11.781], [3.479, 5.539, 12.656], [2.685, 3.723, 7.844], [7.8, 0.941, 7.634], [1.453, 3.586, 10.931], [9.202, 10.196, 5.488], [6.244, 1.393, 11.419], [0.176, 9.542, 5.819], [3.112, 6.18, 11.228], [9.549, 5.746, 5.74], [3.213, 1.268, 11.143], [9.849, 6.408, 11.313], [5.148, 8.707, 5.848], [6.307, 1.23, 8.281], [0.181, 9.492, 7.433], [1.711, 8.936, 11.031], [4.329, 3.355, 13.999], [9.522, 8.216, 9.48], [4.371, 6.454, 10.249], [7.331, 5.225, 9.163], [5.132, 10.328, 6.104], [5.975, 5.015, 12.612], [1.743, 5.409, 5.904], [5.978, 4.854, 8.346], [2.157, 5.024, 10.579], [0.517, 6.892, 7.711], [3.389, 1.668, 9.565], [4.643, 4.879, 13.517], [0.481, 6.482, 6.137], [0.49, 7.967, 5.352], [2.345, 2.781, 5.419], [3.814, 0.568, 5.559], [5.744, 8.678, 10.677], [1.601, 8.691, 9.422], [0.09, 3.873, 11.709], [2.765, 4.144, 6.274], [6.256, 7.944, 6.779], [7.581, 4.266, 10.433], [3.907, 9.286, 15.201], [8.501, 5.274, 8.016], [4.684, 1.156, 11.797], [6.557, 0.323, 5.442], [7.849, 10.387, 6.372], [6.724, 9.096, 11.927], [0.209, 8.921, 11.67], [1.267, 0.123, 5.247], [1.057, 2.791, 9.561], [5.297, 0.058, 7.73], [2.272, 2.344, 8.59], [1.971, 1.234, 7.46], [5.749, 4.013, 6.956], [7.004, 6.656, 6.161], [9.502, 7.976, 11.097], [9.98, 2.173, 24.318], [4.515, 0.464, 21.036], [7.026, 3.808, 20.992], [0.664, 5.6, 20.486], [8.174, 1.894, 15.191], [3.582, 3.922, 24.744], [2.14, 7.42, 23.223], [4.731, 5.67, 24.311], [6.876, 2.031, 16.803], [2.262, 5.779, 19.187], [4.597, 7.38, 20.585], [9.978, 5.672, 24.326], [5.98, 5.671, 22.726], [6.022, 0.42, 24.692], [0.336, 2.331, 20.59], [9.693, 4.191, 21.027], [8.831, 7.423, 24.753], [7.023, 9.153, 19.162], [8.834, 0.429, 24.752], [1.921, 3.858, 21.128], [8.832, 3.921, 24.748], [4.729, 9.167, 24.316], [0.482, 9.129, 20.606], [0.73, 9.165, 22.741], [4.625, 5.763, 14.917], [2.693, 3.634, 19.079], [9.907, 7.298, 20.755], [0.773, 3.924, 24.691], [7.101, 7.48, 21.12], [8.606, 7.544, 17.307], [4.191, 9.517, 19.155], [3.258, 9.169, 22.929], [9.476, 5.689, 18.849], [2.046, 0.195, 21.135], [3.086, 7.632, 19.255], [8.509, 2.173, 22.929], [0.774, 0.422, 24.691], [7.395, 7.422, 23.219], [4.561, 4.09, 20.201], [3.582, 7.42, 24.743], [9.981, 9.171, 24.328], [5.685, 5.678, 20.698], [8.508, 9.174, 22.942], [3.254, 5.67, 22.927], [8.358, 0.316, 19.438], [0.737, 2.171, 22.735], [3.992, 1.88, 19.183], [7.067, 0.439, 21.076], [0.728, 5.675, 22.739], [3.261, 2.169, 22.934], [6.023, 3.927, 24.691], [5.583, 2.15, 20.511], [3.583, 0.418, 24.747], [5.69, 9.232, 20.629], [9.974, 0.431, 20.82], [8.172, 3.7, 17.637], [3.466, 4.215, 17.262], [7.396, 0.423, 23.224], [8.488, 6.683, 14.941], [8.507, 5.673, 22.938], [6.022, 7.417, 24.687], [8.36, 7.506, 19.448], [7.393, 3.923, 23.219], [8.908, 5.432, 16.771], [4.729, 2.17, 24.323], [9.524, 9.163, 19.162], [5.983, 2.177, 22.741], [7.063, 5.679, 19.289], [0.772, 7.422, 24.701], [5.983, 9.166, 22.734], [2.144, 3.92, 23.218], [2.146, 0.419, 23.22], [5.495, 3.422, 16.347], [1.908, 7.472, 21.038], [9.171, 0.614, 15.722], [1.719, 1.632, 19.201], [0.434, 5.676, 13.567], [5.447, 9.533, 15.009], [0.654, 4.898, 15.135], [8.512, 0.645, 17.377], [0.21, 0.948, 15.587], [0.472, 6.016, 16.369], [5.932, 0.508, 15.812], [3.34, 1.624, 15.999], [5.073, 5.477, 16.713], [2.0, 3.828, 15.206], [4.397, 6.777, 17.846], [8.492, 4.712, 12.858], [8.422, 4.098, 19.559], [8.761, 9.446, 15.068], [9.72, 4.093, 15.41], [9.005, 2.278, 19.61], [1.824, 9.262, 19.084], [8.036, 8.037, 15.757], [3.627, 3.119, 15.662], [5.931, 9.025, 13.335], [0.679, 3.819, 19.058], [3.08, 0.381, 19.727], [6.605, 1.726, 18.836], [6.303, 8.235, 15.901]]}, "structure_after_r2SCAN": {"cell_angstrom": [10.5, 10.5, 30.0], "elements": "Si O O O O O O Si O Si O O Si O Si Si O O O O O O O Si O Si Si Si O Si O O Si O Si O O O Si Si O O O O O O Si Si O O O O O O Si Si O O O O O Si Si O O O O Si O Si O Si Hf O O Hf O O Hf Hf Hf O O Hf O O Hf O O O O O O Hf Hf O O Hf O O O O O O O O Hf O O Hf O O Hf Hf O O Hf O O O O O O Hf O Hf O O O Hf O O O Hf Hf Hf Hf O O O O O Hf Hf O O V O O V V O O O O O Nb O O O Nb O O O O V V O O V O O", "tags": "1110101010101110100110010101011000111110100101100001110011010011010000012111122211122211212122121112111211122212212212112221211112122121212122221111111111111111111111111111", "positions_angstrom": [[7.329, 4.131, 12.002], [2.508, 10.299, 11.318], [7.213, 5.275, 16.6], [4.388, 4.452, 6.132], [2.494, 7.584, 11.603], [7.135, 4.186, 6.065], [2.382, 2.474, 11.786], [8.097, 5.47, 6.441], [6.934, 2.592, 12.219], [2.338, 1.19, 5.877], [6.404, 1.525, 9.83], [5.652, 2.505, 7.51], [5.595, 7.361, 9.706], [7.042, 6.64, 9.841], [10.032, 5.142, 12.407], [0.326, 8.301, 8.502], [8.153, 8.251, 11.873], [5.387, 7.601, 8.11], [7.51, 8.94, 7.043], [7.131, 0.089, 11.848], [3.608, 5.563, 12.731], [2.685, 3.723, 7.844], [7.8, 0.941, 7.634], [1.476, 3.545, 10.942], [9.202, 10.196, 5.488], [6.271, 1.365, 11.427], [0.176, 9.542, 5.819], [3.171, 6.151, 11.289], [9.549, 5.746, 5.74], [3.235, 1.241, 11.134], [9.919, 6.402, 11.412], [5.148, 8.707, 5.848], [6.307, 1.23, 8.281], [0.181, 9.492, 7.433], [1.748, 8.9, 11.029], [4.548, 3.261, 13.866], [9.545, 8.18, 9.506], [4.392, 6.431, 10.264], [7.341, 5.212, 9.159], [5.132, 10.328, 6.104], [6.085, 5.018, 12.543], [1.743, 5.409, 5.904], [5.978, 4.854, 8.346], [2.228, 4.972, 10.671], [0.517, 6.892, 7.711], [3.396, 1.671, 9.563], [4.8, 4.83, 13.498], [0.481, 6.482, 6.137], [0.49, 7.967, 5.352], [2.345, 2.781, 5.419], [3.814, 0.568, 5.559], [5.762, 8.652, 10.691], [1.613, 8.661, 9.422], [0.09, 3.825, 11.669], [2.765, 4.144, 6.274], [6.256, 7.944, 6.779], [7.659, 4.251, 10.41], [4.252, 8.816, 15.544], [8.501, 5.274, 8.016], [4.707, 1.162, 11.786], [6.557, 0.323, 5.442], [7.849, 10.387, 6.372], [6.741, 9.037, 11.948], [0.25, 8.912, 11.677], [1.267, 0.123, 5.247], [1.064, 2.786, 9.559], [5.297, 0.058, 7.73], [2.272, 2.344, 8.59], [1.971, 1.234, 7.46], [5.749, 4.013, 6.956], [7.004, 6.656, 6.161], [9.547, 7.953, 11.125], [10.323, 1.71, 24.346], [4.845, 0.006, 21.065], [7.384, 3.356, 21.024], [1.023, 5.125, 20.505], [8.558, 1.514, 15.267], [3.925, 3.459, 24.772], [2.482, 6.958, 23.25], [5.073, 5.207, 24.338], [7.22, 1.678, 16.814], [2.633, 5.323, 19.218], [4.946, 6.92, 20.635], [10.321, 5.209, 24.354], [6.323, 5.208, 22.753], [6.365, -0.043, 24.72], [0.722, 1.864, 20.606], [10.039, 3.728, 21.024], [9.173, 6.96, 24.781], [7.384, 8.701, 19.203], [9.176, -0.034, 24.78], [2.272, 3.396, 21.151], [9.174, 3.458, 24.776], [5.072, 8.705, 24.344], [0.838, 8.68, 20.636], [1.072, 8.703, 22.769], [4.889, 5.543, 14.981], [3.06, 3.184, 19.068], [10.272, 6.831, 20.772], [1.116, 3.461, 24.718], [7.448, 7.007, 21.141], [8.967, 7.121, 17.361], [4.573, 9.051, 19.189], [3.6, 8.706, 22.956], [9.812, 5.208, 18.87], [2.374, -0.217, 21.163], [3.446, 7.175, 19.305], [8.852, 1.711, 22.956], [1.116, -0.041, 24.719], [7.738, 6.96, 23.247], [4.912, 3.635, 20.23], [3.924, 6.957, 24.771], [10.324, 8.709, 24.356], [6.044, 5.222, 20.715], [8.851, 8.712, 22.969], [3.597, 5.208, 22.955], [8.717, -0.124, 19.486], [1.079, 1.708, 22.763], [4.367, 1.406, 19.19], [7.397, 0.001, 21.091], [1.071, 5.212, 22.767], [3.603, 1.706, 22.962], [6.366, 3.464, 24.719], [5.924, 1.716, 20.549], [3.925, -0.044, 24.775], [6.047, 8.766, 20.656], [10.314, -0.02, 20.863], [8.524, 3.287, 17.623], [3.83, 3.764, 17.235], [7.739, -0.039, 23.252], [8.903, 6.37, 14.96], [8.85, 5.211, 22.966], [6.364, 6.954, 24.715], [8.722, 7.048, 19.489], [7.736, 3.461, 23.247], [9.238, 5.036, 16.79], [5.072, 1.708, 24.351], [9.88, 8.718, 19.209], [6.326, 1.714, 22.768], [7.4, 5.214, 19.286], [1.115, 6.96, 24.728], [6.326, 8.704, 22.762], [2.487, 3.457, 23.246], [2.488, -0.043, 23.248], [5.833, 3.044, 16.22], [2.265, 7.022, 21.064], [9.596, 0.278, 15.848], [2.092, 1.185, 19.221], [0.626, 5.488, 13.564], [5.724, 9.19, 15.124], [0.948, 4.636, 15.085], [8.784, 0.197, 17.422], [0.609, 0.732, 15.921], [0.782, 5.676, 16.384], [6.208, 0.164, 15.906], [3.665, 1.311, 15.636], [5.427, 5.073, 16.717], [2.321, 3.613, 15.161], [4.809, 6.299, 17.945], [8.571, 4.649, 12.882], [8.759, 3.609, 19.57], [9.35, 9.094, 15.158], [10.04, 3.776, 15.364], [9.428, 1.82, 19.569], [2.202, 8.834, 19.134], [8.514, 7.72, 15.798], [3.953, 2.84, 15.522], [5.982, 8.857, 13.368], [1.061, 3.375, 19.072], [3.454, -0.08, 19.764], [6.984, 1.419, 18.882], [6.792, 7.948, 15.842]]}, "run_times": ["melt and quench of 2 cells with the learned potential PET-MAD, 64 runs (172 atoms): 3,737 to 7,446 s each on 4 vCPUs (AMD EPYC, Intel Xeon).", "r²SCAN relaxation, 128 runs (172 atoms): 113 to 1,363 s each on 16 vCPUs (AMD EPYC, Intel Xeon).", "HSE06 single point, 4 runs (172 atoms): 660 to 1,230 s each on 16 vCPUs (AMD EPYC, Intel Xeon)."]}